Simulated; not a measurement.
{"material": "amorphous SiO₂/largely crystalline HfO₂ with an oxide layer of 75% Tm and 25% C", "family": "dipole layers between amorphous silica and largely crystalline hafnia", "design": {"dopant": "Tm", "codopant": "C", "share": 25}, "added_cations_1e14_per_cm2": {"C": 1.81, "Tm": 5.44}, "method": "Learned potentials made this structure. NEP89 quenched the two films, and PET-MAD relaxed them, and then, with every mass set to 25 u, melted the middle of the stack at 5000 K, held it at 3200 K for 4.5 ps, cooled it to 1400 K in 9 ps and then to 100 K, and relaxed it. r²SCAN in our DFT code at 500 eV (PAW, Γ point, dipole correction) then relaxed it for up to 12 steps, towards 0.12 eV/Å. Atoms tagged 0 stayed where the potentials put them, and those tagged 2 moved as one body. The undoped stacks' and crystalline oxides' values were calculated beforehand in our DFT code, with the same PAW files. A threshold shift is the vacuum step of a blank, which is the same stack with a layer of HfO₂, less this stack's. The learned potential is poor for open 4f shells, so it melted Lu in place of Tm, and only the DFT relaxation tells the two apart. There Tm is trivalent, with its 4f electrons held in the core, so their levels are left out of the gap. In trials with C alone, no chain of bonds joined the silica to the hafnia in 12 of 16 cells. The shift of such a cell is that of two separate faces with the oxide between them, and not of a bonded gate stack. About half of the carbon was free CO₂.", "check_against_measurements": "This method missed its check: for six elements, differences between mean shifts were 0.32 V off, where 0.25 was allowed and predicting no change gives 0.44. That supports a large change's direction, and not its size. The other quantities are unchecked. No measured shift was compared for C. No measured shift was compared for Tm.", "limits": "There is no silicon channel, gate metal or fixed charge, and the layer was put at the interface by hand. The potentials have no explicit long-range electrostatics. PET-MAD's energies favour large dipoles more than r²SCAN's do, so it probably exaggerates differences between layers. The slab's free faces can set its gap. The melt's height is fixed by an assumed volume for each oxide, which the added thickness mostly repeats.", "note": "This is one small glass. Its step scatters from glass to glass by 0.6 to 1.2 V, depending on the layer, so only the mean of many is a prediction. A state's shares are as our DFT code divides it among the atoms, and another division would give other shares.", "caution": "Some of these results are doubtful; see the notes after them.", "zero_of_the_shifts": "The blank only adds HfO₂ to HfO₂, which should shift nothing, yet its vacuum step lies 0.26 ± 0.05 V from that of the stack with no layer, for an unknown cause. So the zero of these shifts is unsure by about that much, and those from the blank were mostly more negative than the measured ones.", "threshold_shift_of_all_cells_V": {"mean": -0.318, "standard_error": 0.092, "cells": 124, "mean_from_the_stack_with_no_layer": -0.047}, "r2SCAN": {"vacuum_step_hafnia_less_silica_eV": -0.274, "slab_gap_eV": 4.316, "highest_filled_state_shares": {"Si": 0.02, "O": 0.95, "Hf": 0.02, "Tm": 0.01, "C": 0.0}, "lowest_empty_state_shares": {"Si": 0.01, "O": 0.44, "Hf": 0.54, "Tm": 0.01, "C": 0.0}, "threshold_shift_V": -0.993, "largest_force_left_eV_per_angstrom": 0.081, "dopants": {"C": {"effective_coordination_number": 2.72, "oxygen_bond_angstrom": 1.268, "share_of_its_oxygens_on_Si": 0.33, "share_of_its_oxygens_on_Hf": 0.0}, "Tm": {"effective_coordination_number": 5.69, "oxygen_bond_angstrom": 2.215, "share_of_its_oxygens_on_Si": 0.44, "share_of_its_oxygens_on_Hf": 0.52}}, "Si_O_Si_bridges": 41, "oxygens_on_one_Si": 14, "O_O_bonds": 0}, "structure_from_the_learned_potentials": {"cell_angstrom": [10.5, 10.5, 29.0], "elements": "Si O Si O O O O O O Si O O Si O O O Si O O O Si O O O Si O O O O O Si O Si Si Si Si Si Si O O O O O Si Si O O O Si O O Si O Si Si O O Si O Si O O O O Si O O O O O Si O O O O Hf O O O O Hf O O Hf O Hf Hf O O O O O Hf O Hf O Hf O Hf Hf Hf O Hf O Hf O Hf O Hf O O Hf O O Hf O Hf O O O O O O Hf Hf Hf Hf O O O O Hf O O O O O O O O O Hf O O Tm C O O O O O O Tm C O O O O Tm Tm O Tm O O Tm", "tags": "110101100111101110000000111110101111000111001001001010011001101110010001122221121222121211112112111212122211222112112211121112211222222211112212111111111111111111111", "positions_angstrom": [[8.842, 4.318, 13.336], [2.068, 1.952, 11.959], [9.562, 9.841, 6.307], [0.613, 6.801, 11.775], [8.583, 8.67, 5.699], [2.453, 0.17, 9.892], [8.356, 0.587, 12.093], [3.155, 3.699, 7.862], [9.185, 4.072, 5.603], [5.196, 7.946, 10.8], [6.589, 7.883, 13.329], [8.565, 9.892, 9.711], [7.973, 8.412, 9.424], [2.905, 9.26, 7.595], [3.979, 8.417, 9.848], [5.655, 3.817, 9.554], [2.634, 9.172, 9.241], [1.441, 1.63, 7.298], [7.373, 2.01, 5.782], [2.531, 6.176, 7.312], [7.741, 3.559, 6.234], [5.068, 5.57, 7.592], [2.299, 7.861, 5.372], [6.284, 1.317, 8.054], [9.367, 10.426, 11.028], [1.559, 2.741, 9.603], [6.655, 8.421, 10.373], [5.463, 6.322, 11.013], [6.065, 1.727, 12.774], [8.574, 0.166, 7.324], [5.715, 2.15, 14.344], [7.752, 3.458, 7.889], [2.434, 9.564, 16.534], [6.714, 2.683, 8.936], [4.826, 4.829, 10.55], [7.416, 1.896, 11.908], [7.122, 0.737, 6.797], [2.515, 6.272, 5.695], [0.587, 4.054, 7.318], [3.898, 10.23, 16.742], [4.616, 4.242, 12.017], [3.527, 5.383, 9.746], [2.121, 0.061, 5.394], [1.067, 1.28, 5.729], [0.479, 5.948, 13.154], [4.037, 5.784, 5.218], [10.129, 0.573, 5.395], [1.312, 8.31, 9.701], [3.575, 5.255, 8.147], [0.416, 9.106, 6.819], [10.218, 6.619, 14.454], [7.108, 8.424, 6.398], [8.092, 3.255, 12.393], [5.492, 5.781, 6.032], [1.964, 9.177, 6.269], [1.942, 5.566, 13.753], [6.688, 1.434, 15.368], [1.657, 3.068, 8.034], [7.347, 8.009, 7.958], [1.527, 1.387, 10.492], [9.237, 7.432, 9.838], [6.373, 9.893, 6.239], [4.797, 8.648, 12.271], [10.48, 0.968, 10.523], [0.084, 7.878, 10.709], [0.985, 2.749, 5.02], [1.237, 5.369, 5.147], [7.286, 2.045, 10.293], [6.233, 7.219, 5.766], [6.572, 4.59, 5.706], [0.334, 4.105, 5.717], [10.327, 4.535, 12.712], [5.724, 3.807, 14.504], [2.374, 8.104, 22.16], [0.611, 3.171, 23.975], [4.123, 6.991, 22.446], [5.868, 5.584, 21.96], [0.601, 1.045, 20.202], [4.239, 1.548, 20.345], [7.627, 0.364, 23.911], [5.835, 0.114, 19.812], [4.119, 3.175, 23.973], [0.617, 0.362, 23.917], [4.116, 1.74, 22.448], [5.884, 4.09, 18.141], [0.623, 6.988, 22.453], [9.355, 5.242, 19.844], [7.614, 3.174, 23.97], [7.647, 6.716, 20.253], [8.062, 5.74, 13.1], [1.102, 6.257, 16.97], [4.342, 6.065, 14.522], [9.365, 4.324, 23.548], [8.904, 3.939, 14.873], [6.062, 5.464, 19.815], [2.361, 0.328, 21.963], [9.201, 0.126, 19.874], [0.807, 3.281, 16.754], [5.265, 5.176, 16.413], [2.365, 4.323, 23.548], [2.638, 0.531, 19.84], [5.866, 2.855, 22.153], [0.515, 7.554, 18.414], [4.115, 5.615, 23.914], [0.613, 1.737, 22.446], [4.129, 8.423, 23.974], [7.718, 8.05, 18.39], [0.407, 6.781, 20.18], [5.868, 4.325, 23.542], [7.622, 8.424, 23.972], [5.873, 8.108, 22.151], [4.286, 7.904, 18.609], [0.346, 3.958, 19.921], [9.366, 5.584, 21.967], [2.563, 6.442, 15.539], [3.911, 6.617, 17.085], [9.376, 9.576, 23.544], [9.376, 8.105, 22.159], [9.031, 3.935, 18.07], [9.712, 9.062, 18.665], [6.139, 6.656, 18.181], [0.627, 8.42, 23.98], [4.366, 6.694, 20.17], [0.366, 2.583, 18.542], [7.445, 2.729, 18.63], [7.618, 1.74, 22.442], [5.876, 9.573, 23.543], [2.228, 8.74, 18.073], [9.214, 6.524, 18.068], [5.87, 0.331, 21.96], [7.614, 5.616, 23.92], [7.622, 6.991, 22.447], [4.119, 0.364, 23.916], [2.364, 2.852, 22.163], [9.371, 0.33, 21.956], [2.359, 5.579, 21.964], [7.542, 1.478, 20.327], [7.583, 4.121, 20.153], [2.297, 1.829, 18.389], [3.997, 9.54, 19.872], [0.617, 5.612, 23.925], [2.374, 9.573, 23.548], [9.158, 1.432, 18.371], [9.365, 2.858, 22.154], [2.519, 2.016, 16.186], [5.582, 8.695, 13.354], [0.802, 0.597, 13.255], [4.128, 1.887, 14.585], [3.398, 4.222, 15.975], [1.67, 2.503, 14.076], [7.56, 9.435, 19.964], [10.081, 9.11, 11.647], [3.408, 3.869, 13.802], [1.443, 1.608, 13.162], [5.325, 9.447, 14.286], [6.2, 1.172, 18.146], [6.836, 6.006, 15.531], [1.365, 0.208, 16.354], [9.969, 4.84, 16.374], [6.016, 10.248, 16.345], [5.856, 9.105, 18.279], [8.186, 7.35, 14.767], [7.728, 8.677, 16.451], [2.397, 8.381, 15.436], [5.981, 5.608, 13.288]]}, "structure_after_r2SCAN": {"cell_angstrom": [10.5, 10.5, 29.0], "elements": "Si O Si O O O O O O Si O O Si O O O Si O O O Si O O O Si O O O O O Si O Si Si Si Si Si Si O O O O O Si Si O O O Si O O Si O Si Si O O Si O Si O O O O Si O O O O O Si O O O O Hf O O O O Hf O O Hf O Hf Hf O O O O O Hf O Hf O Hf O Hf Hf Hf O Hf O Hf O Hf O Hf O O Hf O O Hf O Hf O O O O O O Hf Hf Hf Hf O O O O Hf O O O O O O O O O Hf O O Tm C O O O O O O Tm C O O O O Tm Tm O Tm O O Tm", "tags": "110101100111101110000000111110101111000111001001001010011001101110010001122221121222121211112112111212122211222112112211121112211222222211112212111111111111111111111", "positions_angstrom": [[9.051, 4.178, 13.128], [2.173, 1.84, 11.93], [9.562, 9.841, 6.307], [0.749, 6.647, 11.612], [8.583, 8.67, 5.699], [2.608, 0.132, 9.874], [8.539, 0.549, 12.032], [3.155, 3.699, 7.862], [9.185, 4.072, 5.603], [5.29, 7.83, 10.725], [6.738, 7.658, 13.193], [8.67, 9.817, 9.678], [8.047, 8.353, 9.404], [2.905, 9.26, 7.595], [4.073, 8.337, 9.781], [5.652, 3.743, 9.454], [2.724, 9.129, 9.231], [1.441, 1.63, 7.298], [7.373, 2.01, 5.782], [2.531, 6.176, 7.312], [7.741, 3.559, 6.234], [5.068, 5.57, 7.592], [2.299, 7.861, 5.372], [6.284, 1.317, 8.054], [9.513, 10.327, 10.978], [1.61, 2.712, 9.601], [6.746, 8.373, 10.371], [5.594, 6.209, 10.866], [6.209, 1.519, 12.694], [8.574, 0.166, 7.324], [5.915, 1.876, 14.289], [7.752, 3.458, 7.889], [2.592, 9.252, 16.429], [6.742, 2.647, 8.916], [4.883, 4.755, 10.473], [7.528, 1.792, 11.82], [7.122, 0.737, 6.797], [2.515, 6.272, 5.695], [0.587, 4.054, 7.318], [4.061, 9.898, 16.674], [4.779, 4.092, 11.905], [3.546, 5.343, 9.75], [2.121, 0.061, 5.394], [1.067, 1.28, 5.729], [0.709, 5.708, 12.944], [4.037, 5.784, 5.218], [10.129, 0.573, 5.395], [1.393, 8.278, 9.648], [3.575, 5.255, 8.147], [0.416, 9.106, 6.819], [10.503, 6.336, 14.29], [7.108, 8.424, 6.398], [8.084, 3.235, 12.243], [5.492, 5.781, 6.032], [1.964, 9.177, 6.269], [2.188, 5.3, 13.47], [6.896, 1.129, 15.282], [1.657, 3.068, 8.034], [7.347, 8.009, 7.958], [1.639, 1.324, 10.445], [9.316, 7.352, 9.753], [6.373, 9.893, 6.239], [4.886, 8.426, 12.223], [10.617, 0.84, 10.407], [0.174, 7.771, 10.625], [0.985, 2.749, 5.02], [1.237, 5.369, 5.147], [7.353, 1.963, 10.222], [6.233, 7.219, 5.766], [6.572, 4.59, 5.706], [0.334, 4.105, 5.717], [10.52, 4.318, 12.449], [5.924, 3.53, 14.424], [2.56, 7.518, 21.934], [0.797, 2.585, 23.75], [4.309, 6.404, 22.221], [6.054, 4.998, 21.736], [0.776, 0.492, 19.974], [4.411, 0.976, 20.126], [7.813, -0.222, 23.686], [6.008, -0.392, 19.625], [4.305, 2.589, 23.748], [0.803, -0.224, 23.692], [4.302, 1.154, 22.223], [6.102, 3.642, 17.87], [0.809, 6.402, 22.228], [9.533, 4.726, 19.624], [7.8, 2.587, 23.746], [7.836, 6.179, 20.015], [8.339, 5.639, 12.925], [1.341, 5.863, 16.774], [4.567, 5.785, 14.344], [9.551, 3.737, 23.323], [9.143, 3.694, 14.629], [6.244, 4.942, 19.584], [2.547, -0.259, 21.738], [9.375, -0.369, 19.649], [1.035, 2.9, 16.643], [5.502, 4.906, 16.221], [2.55, 3.736, 23.323], [2.8, -0.037, 19.601], [6.052, 2.269, 21.928], [0.711, 7.091, 18.233], [4.301, 5.028, 23.689], [0.798, 1.151, 22.221], [4.315, 7.837, 23.75], [7.907, 7.576, 18.187], [0.592, 6.256, 19.963], [6.054, 3.738, 23.317], [7.808, 7.837, 23.747], [6.059, 7.521, 21.926], [4.473, 7.434, 18.464], [0.491, 3.423, 19.754], [9.552, 4.997, 21.742], [2.761, 6.136, 15.324], [4.105, 6.336, 16.845], [9.562, 8.99, 23.319], [9.562, 7.519, 21.934], [9.211, 3.472, 17.858], [9.9, 8.571, 18.471], [6.316, 6.173, 17.96], [0.813, 7.834, 23.755], [4.554, 6.139, 19.953], [0.551, 2.082, 18.359], [7.631, 2.244, 18.406], [7.804, 1.153, 22.217], [6.061, 8.986, 23.318], [2.351, 8.443, 17.98], [9.426, 6.062, 17.82], [6.056, -0.256, 21.736], [7.8, 5.03, 23.695], [7.808, 6.404, 22.222], [4.305, -0.222, 23.691], [2.55, 2.265, 21.938], [9.557, -0.256, 21.731], [2.545, 4.993, 21.74], [7.726, 0.953, 20.108], [7.756, 3.591, 19.939], [2.508, 1.425, 18.289], [4.201, 8.993, 19.751], [0.803, 5.026, 23.7], [2.56, 8.987, 23.323], [9.328, 0.948, 18.148], [9.551, 2.272, 21.929], [2.788, 1.717, 16.123], [5.721, 8.447, 13.266], [0.758, 0.527, 13.128], [4.334, 1.591, 14.512], [3.565, 3.979, 15.789], [1.833, 2.262, 14.072], [7.749, 8.917, 19.753], [10.174, 8.981, 11.594], [3.602, 3.562, 13.651], [1.506, 1.468, 13.114], [5.476, 9.185, 14.214], [6.358, 0.713, 17.978], [7.06, 5.775, 15.305], [1.552, -0.074, 16.226], [10.198, 4.452, 16.224], [6.204, 9.876, 16.227], [6.029, 8.621, 18.088], [8.452, 7.153, 14.578], [7.926, 8.35, 16.312], [2.548, 8.082, 15.323], [6.24, 5.34, 13.161]]}, "notes_on_the_results": {"known_limit": "Where our DFT code holds a lanthanide's 4f shell in the core, it uses pslibrary's PAW files with an added f projector. That projector was set by agreement with VASP, so a repeat in VASP isn't wholly independent. "}, "run_times": ["melt and quench of 2 cells with the learned potential PET-MAD, 64 runs (165 atoms): 2,733 to 6,020 s each on 4 vCPUs (AMD EPYC).", "r²SCAN relaxation in our DFT code, 126 runs (165 atoms): 150 to 1,183 s each on 16 vCPUs (AMD EPYC, Intel Xeon).", "HSE06 single point in our DFT code, 4 runs (165 atoms): 540 to 1,807 s each on 16 vCPUs (AMD EPYC, Intel Xeon)."]}